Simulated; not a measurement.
{"formula": "K2Se2O7", "space_group": "C2/c", "property": "relaxed structure and formation energy", "method": {"name": "r²SCAN", "program": "dft", "known_error": "On oxides and halides in our tests, it missed measured formation enthalpies by 0.07 eV per atom and volumes by 1% on average. Its competing phases and elements may have used any of our builds. Put on one zero, their energies agreed within 0.13 meV per atom in nine of ten, but about one magnetic run in fifty ended in another state."}, "notes": ["A learned potential took the relaxation's first steps, and DFT finished it. No distortion of lower symmetry was looked for, except any that an order of spins or orbitals brings, so the crystal may be unstable against one.", "The hull is built from a list of measured and predicted phases of these elements, in the same method. Most of those were relaxed by a learned potential and then loosely by DFT, which in a few left the potential's cell as it was.", "A label such as O1 counts that element's sites, in the structure's order.", "The formation energy is relative to bcc K, trigonal Se and O₂ molecules.", "The gap in r²SCAN is typically 20 to 30% too narrow, by our tests."], "caution": "Some of these results are doubtful; see the notes after them.", "structure": {"cell": {"a": 12.833, "b": 7.536, "c": 7.499, "beta": 93.84}, "sites": [["K", "8f", 0.1454, 0.1469, 0.3668], ["Se", "8f", 0.1064, 0.321, 0.8717], ["O", "4e", 0, 0.5655, 0.25], ["O", "8f", 0.0557, 0.1988, 0.0216], ["O", "8f", 0.1632, 0.2001, 0.7279], ["O", "8f", 0.174, 0.4889, 0.9462]], "relaxed_in": "r²SCAN", "before_relaxation": {"source": "a calculated one from the Materials Project", "space_group": "C2/c", "cell": {"a": 12.829, "b": 7.541, "c": 7.49, "beta": 93.41}, "sites": [["K", "8f", 0.1463, 0.1473, 0.3648], ["Se", "8f", 0.106, 0.3208, 0.8711], ["O", "4e", 0, 0.5648, 0.25], ["O", "8f", 0.0547, 0.2005, 0.0239], ["O", "8f", 0.1618, 0.1971, 0.726], ["O", "8f", 0.1755, 0.4885, 0.9432]]}}, "values": {"formation_energy_eV_per_atom": -1.212, "energy_above_hull_meV_per_atom": 0, "cohesive_energy_eV_per_atom": 3.63, "band_gap_eV": 4.03, "gap_is_direct": false, "least_direct_gap_eV": 4.11, "density_g_per_cm3": 3.2, "volume_Å3_per_atom": 16.44, "magnetic_order": "none", "dimensions_of_bonding": 3, "is_polar": false, "nearest_neighbours_Å": {"Se–O": 1.61, "K–O": 2.73}, "neighbours": {"K": "8 O at 2.73 to 3.10 Å [1 more O at 3.56 Å]", "Se": "4 O (1 at 1.61, 2 at 1.62 and 1 at 1.81 Å)", "O1": "2 Se at 1.81 Å (124° apart)", "O2": "1 Se at 1.62 Å and 3 K (2 at 2.79 and 1 at 3.10 Å)", "O3": "1 Se at 1.62 Å and 3 K (1 at 2.73, 1 at 2.83 and 1 at 2.85 Å)", "O4": "1 Se at 1.61 Å and 2 K at 2.83 and 2.88 Å"}, "shortest_distances_of_other_pairs_Å": {"K–K": 3.59}, "lowest_mixture_of_other_formulas": [{"formula": "K2SeO4", "space_group": "Pnma", "share_of_atoms": 0.636, "formation_energy_eV_per_atom": -1.55, "structure_is_from": "the Materials Project"}, {"formula": "SeO2", "space_group": "P4_2/mbc", "share_of_atoms": 0.273, "formation_energy_eV_per_atom": -0.705, "structure_is_from": "the Materials Project"}, {"formula": "O2", "space_group": "C2/m", "share_of_atoms": 0.091, "formation_energy_eV_per_atom": -0.028, "structure_is_from": "the Materials Project"}], "energy_above_that_mixture_meV_per_atom": -32}, "notes_on_the_results": {"notes": ["Through its 4 O, Se shares a corner with 1 Se (Se–O–Se 124°). That count leaves out K.", "Learned potentials relaxed some other structures of this formula and put them higher, and DFT didn't calculate them, so one may still be lower. The nearest is in space group P-1, and is estimated to lie about 10 meV per atom higher.", "The relaxed crystal is itself among the listed phases, one from the Materials Project, and the Materials Project or the COD lists a sample in its space group.", "No moments survive from a start with parallel spins.", "The band gap is indirect, from the zone-boundary point k = (0.5, 0.5, 0) to Γ. The least direct gap lies at Γ. Here k is in the reciprocal axes of the conventional cell."]}, "run_times": {"relaxation_and_ground_state": ["r²SCAN single point (22 atoms, 3×3×3 k-mesh, spin-polarised): 18 s on 4 vCPUs (AMD EPYC).", "r²SCAN single point (22 atoms, 5×5×5 k-mesh): 12 s on 16 vCPUs (AMD EPYC).", "r²SCAN relaxation (22 atoms, 3×3×3 k-mesh, 6 steps): 9 s on 16 vCPUs (AMD EPYC).", "r²SCAN single point with band energies, 2 runs (22 atoms, 3×3×3 k-mesh): 8 s (bands at 23 k-points) and 10 s (bands at 74 k-points) on 16 vCPUs (AMD EPYC).", "Together these used 12 vCPU-minutes."]}}